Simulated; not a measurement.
{"formula": "CsTlHgS2", "space_group": "P2/c", "property": "effective masses", "method": {"name": "r²SCAN+rVV10 without spin–orbit coupling or phonons, as the bare bands' conductivity masses, averaged over each edge's carriers at 300 K", "program": "The DFT code and BoltzTraP2 26.3.1", "known_error": "In our tests against HSE06 with spin–orbit coupling, r²SCAN's mean masses were 8% off for the electrons of 12 semiconductors and 13% off for the holes of nine, which were mostly too light."}, "notes": ["A carrier's mass is the harmonic mean over directions.", "The distance to the next band is the least at one k-point, among the states within 0.1 eV of the edge.", "Spin–orbit coupling on its heavy atoms can change the masses markedly.", "Coordinates of k are in the reciprocal axes of the conventional cell.", "The remaining notes are on the crystal's structure and ground state.", "The gap in r²SCAN+rVV10 is typically 20 to 30% too narrow, by our tests."], "caution": "The crystal's structure or ground state is in some doubt; see the notes after the results.", "structure": {"cell": {"a": 7.537, "b": 6.141, "c": 6.955, "beta": 100.96}, "sites": [["Cs", "2e", 0, 0.2377, 0.25], ["Tl", "2f", 0.5, 0.0345, 0.25], ["Hg", "2b", 0.5, 0.5, 0], ["S", "4g", 0.2568, 0.286, 0.8357]], "relaxed_in": "r²SCAN+rVV10", "starting_structure": "a calculated one from the Alexandria database"}, "values": {"electron_mass_mₑ": 0.4, "electron_masses_by_direction_mₑ": {"at 12° from [10−1]": 0.36, "along b": 0.38, "at 7° from [101]": 0.48}, "electron_density_of_states_mass_mₑ": 0.39, "effective_density_of_conduction_states_at_300_K_per_cm3": 6e+18, "conduction_bottom_at": "zone-boundary point k = (0.5, 0, 0)", "distance_to_the_next_conduction_band_eV": 0.21, "hole_mass_mₑ": 2.2, "hole_masses_by_direction_mₑ": {"at 15° from the normal to the bc plane": 1.4, "along b": 3.0, "at 15° from c": 3.5}, "hole_density_of_states_mass_mₑ": 2.5, "effective_density_of_valence_states_at_300_K_per_cm3": 1e+20, "valence_top_at": "zone-boundary point k = (0.5, 0, 0)", "distance_to_the_next_valence_band_eV": 0.27}, "ground_state": {"method": "r²SCAN+rVV10", "program": "dft", "energy_above_hull_meV_per_atom": 55, "magnetic_order": "none"}, "notes_on_the_results": {"notes": ["The remaining notes are on the crystal's structure and ground state.", "The crystal's relaxation moved far from the starting structure."]}, "run_times": {"this_property": ["r²SCAN+rVV10 single point with band energies, 6 runs (10 atoms, 36 k-points): from 6 s (bands at 55 k-points) to 16 s (bands at 320 k-points) on 16 vCPUs (Intel Xeon), summing to 76 s.", "BoltzTraP2, band interpolation and Boltzmann transport (10 atoms, 4 bands, 605 irreducible k-points): 17 s on 4 vCPUs (Intel Xeon).", "Together these used 21 vCPU-minutes."]}}